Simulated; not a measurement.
{"material": "amorphous SiO₂/largely crystalline HfO₂ with an oxide layer of 50% Lu and 50% Pa", "family": "dipole layers between amorphous silica and largely crystalline hafnia", "design": {"dopant": "Lu", "codopant": "Pa", "share": 50}, "added_cations_1e14_per_cm2": {"Lu": 3.63, "Pa": 3.63}, "method": "Learned potentials made this structure. NEP89 quenched the two films, and PET-MAD relaxed them, and then, with every mass set to 25 u, melted the middle of the stack at 5000 K, held it at 3200 K for 4.5 ps, cooled it to 1400 K in 9 ps and then to 100 K, and relaxed it. r²SCAN at 500 eV (PAW, Γ point, dipole correction) then relaxed it for up to 12 steps, towards 0.12 eV/Å. Atoms tagged 0 stayed where the potentials put them, and those tagged 2 moved as one body. The undoped stacks' and crystalline oxides' values were calculated beforehand in the DFT code, with the same PAW files. A threshold shift is the vacuum step of a blank, which is the same stack with a layer of HfO₂, less this stack's.", "check_against_measurements": "This method missed its check: for six elements, differences between mean shifts were 0.32 V off, where 0.25 was allowed and predicting no change gives 0.44. That supports a large change's direction, and not its size. The other quantities are unchecked. No measured shift was compared for Lu. No measured shift was compared for Pa.", "limits": "There is no silicon channel, gate metal or fixed charge, and the layer was put at the interface by hand. The potentials have no explicit long-range electrostatics. PET-MAD's energies favour large dipoles more than r²SCAN's do, so it probably exaggerates differences between layers. The slab's free faces can set its gap. The melt's height is fixed by an assumed volume for each oxide, which the added thickness mostly repeats.", "note": "This is one small glass. Its step scatters from glass to glass by 0.6 to 1.2 V, depending on the layer, so only the mean of many is a prediction. A state's shares are as the DFT code divides it among the atoms, and another division would give other shares.", "zero_of_the_shifts": "The blank only adds HfO₂ to HfO₂, which should shift nothing, yet its vacuum step lies 0.26 ± 0.05 V from that of the stack with no layer, for an unknown cause. So the zero of these shifts is unsure by about that much, and those from the blank were mostly more negative than the measured ones.", "threshold_shift_of_all_cells_V": {"mean": 0.011, "standard_error": 0.061, "cells": 128, "mean_from_the_stack_with_no_layer": 0.276}, "r2SCAN": {"vacuum_step_hafnia_less_silica_eV": -1.18, "slab_gap_eV": 3.002, "highest_filled_state_shares": {"Si": 0.01, "O": 0.87, "Hf": 0.01, "Lu": 0.05, "Pa": 0.05}, "lowest_empty_state_shares": {"Si": 0.0, "O": 0.1, "Hf": 0.0, "Lu": 0.0, "Pa": 0.9}, "threshold_shift_V": -0.841, "largest_force_left_eV_per_angstrom": 0.056, "dopants": {"Lu": {"effective_coordination_number": 5.63, "oxygen_bond_angstrom": 2.242, "share_of_its_oxygens_on_Si": 0.5, "share_of_its_oxygens_on_Hf": 0.4}, "Pa": {"effective_coordination_number": 5.32, "oxygen_bond_angstrom": 2.185, "share_of_its_oxygens_on_Si": 0.33, "share_of_its_oxygens_on_Hf": 0.52}}, "Si_O_Si_bridges": 40, "oxygens_on_one_Si": 16, "O_O_bonds": 0}, "structure_from_the_learned_potentials": {"cell_angstrom": [10.5, 10.5, 29.0], "elements": "Si O O Si O O Si O O O O O O O O O O O Si Si O Si O O O O Si Si O O Si O O Si Si O Si O Si Si O O O O Si Si O O O O O O O Si Si O O O Si Si Si O O Si O O O Si O O O Si O Hf Hf O Hf O O O Hf O O Hf O O O O O O Hf Hf Hf O O O O Hf O Hf Hf O O Hf Hf O O Hf O Hf Hf O Hf O Hf O Hf O O O O O Hf O O Hf O O O Hf O O O O O O O O O O O Hf O Hf Lu O O O Pa O O O O Pa O O O Pa O Lu Lu O Lu O Pa O O O", "tags": "110110010111001001101111011001000100010100000111100100100011011010001010111222122112212221121211222211121221122221121111221122121121211221221112111111111111111111111111", "positions_angstrom": [[1.135, 7.718, 11.946], [3.28, 7.038, 9.436], [6.627, 9.704, 5.236], [2.539, 2.605, 12.247], [8.536, 4.663, 14.033], [6.718, 4.893, 7.43], [4.509, 2.993, 8.143], [5.872, 2.963, 9.036], [7.6, 8.615, 7.527], [2.628, 3.983, 13.221], [7.607, 3.216, 12.012], [9.73, 2.337, 10.254], [5.556, 5.339, 5.092], [1.045, 4.351, 5.753], [4.178, 9.612, 9.641], [8.348, 3.036, 8.093], [1.243, 9.675, 5.367], [8.812, 6.938, 9.143], [9.032, 5.519, 17.424], [0.204, 8.68, 6.143], [2.671, 8.365, 11.658], [8.944, 2.216, 11.685], [5.712, 9.734, 12.6], [1.723, 9.518, 9.676], [4.457, 6.346, 7.212], [9.258, 9.523, 9.562], [3.014, 8.552, 10.054], [7.862, 9.688, 6.312], [9.864, 2.401, 6.056], [6.234, 5.334, 12.751], [4.021, 10.445, 8.252], [7.293, 3.114, 5.644], [2.915, 6.08, 5.119], [0.465, 3.29, 9.718], [3.371, 5.82, 8.275], [4.822, 3.277, 6.563], [7.117, 3.914, 8.673], [9.951, 2.821, 12.816], [1.555, 5.878, 6.009], [8.996, 5.663, 10.12], [3.652, 4.265, 8.692], [3.831, 10.454, 5.132], [1.917, 5.953, 7.59], [3.85, 1.557, 8.342], [6.113, 4.17, 6.091], [1.311, 0.935, 14.737], [7.109, 8.512, 10.393], [10.351, 4.818, 9.809], [8.24, 0.788, 11.881], [1.891, 1.73, 5.985], [5.171, 9.845, 7.271], [1.828, 9.916, 15.188], [8.015, 0.734, 6.801], [0.844, 2.901, 6.489], [7.725, 4.772, 12.637], [9.223, 9.119, 5.634], [2.683, 10.059, 7.417], [0.941, 3.118, 8.103], [0.255, 8.928, 9.36], [8.06, 8.423, 9.123], [2.395, 0.167, 5.93], [1.821, 1.47, 13.255], [5.296, 5.828, 15.592], [8.362, 2.306, 6.622], [3.984, 2.106, 11.821], [4.749, 7.971, 5.213], [0.517, 7.113, 5.751], [4.431, 6.442, 5.598], [1.634, 3.037, 10.868], [0.293, 8.938, 7.75], [1.258, 6.123, 12.154], [5.069, 9.499, 5.672], [4.057, 8.483, 18.468], [5.789, 2.104, 19.719], [4.686, 5.056, 13.952], [3.71, 9.12, 22.088], [4.827, 7.372, 22.377], [6.192, 0.369, 23.849], [0.409, 8.45, 13.157], [3.708, 5.626, 22.089], [4.825, 0.371, 22.374], [0.19, 3.675, 15.315], [7.214, 0.872, 14.468], [7.491, 9.115, 23.478], [3.71, 2.123, 22.087], [10.402, 7.502, 20.046], [8.96, 5.618, 22.089], [6.236, 2.115, 21.891], [8.635, 0.365, 23.9], [5.58, 7.31, 20.322], [5.202, 7.402, 16.795], [2.242, 9.119, 23.482], [0.68, 5.643, 19.758], [3.386, 3.873, 23.901], [2.08, 1.828, 15.936], [10.446, 3.769, 20.257], [8.635, 3.864, 23.899], [4.825, 3.874, 22.375], [8.64, 7.367, 23.906], [7.487, 2.114, 23.475], [0.027, 9.263, 18.942], [9.068, 6.739, 16.377], [9.287, 9.516, 17.356], [2.239, 2.121, 23.477], [3.863, 4.449, 18.484], [0.943, 3.872, 23.851], [8.962, 9.115, 22.088], [5.614, 9.112, 19.529], [5.393, 5.779, 18.209], [10.079, 7.367, 22.38], [10.075, 3.866, 22.376], [0.99, 9.11, 21.898], [7.49, 5.616, 23.478], [10.076, 0.406, 20.178], [2.885, 9.651, 17.276], [3.391, 7.374, 23.908], [1.013, 1.842, 19.771], [5.23, 3.136, 14.371], [4.926, 4.028, 20.263], [4.837, 0.371, 20.241], [6.238, 9.113, 21.894], [6.198, 7.367, 23.851], [1.278, 3.46, 16.969], [6.61, 8.649, 17.853], [6.193, 3.87, 23.849], [2.239, 5.622, 23.481], [0.144, 5.153, 17.805], [0.986, 2.115, 21.893], [3.53, 8.131, 15.984], [8.496, 2.46, 18.374], [6.238, 5.617, 21.893], [4.48, 0.252, 17.016], [0.988, 5.615, 21.895], [10.47, 2.209, 18.059], [7.358, 3.568, 19.636], [3.386, 0.373, 23.899], [8.959, 2.114, 22.085], [2.343, 2.98, 18.802], [0.948, 7.366, 23.856], [0.944, 0.371, 23.85], [7.256, 0.972, 19.072], [6.598, 5.518, 19.792], [1.091, 8.37, 17.412], [10.076, 0.366, 22.376], [7.718, 9.328, 12.261], [7.638, 4.792, 9.876], [8.456, 4.048, 16.995], [2.518, 5.703, 19.28], [0.436, 4.819, 13.542], [0.314, 7.748, 10.52], [3.093, 4.209, 16.599], [8.293, 5.979, 18.817], [10.223, 0.964, 14.945], [7.416, 10.053, 16.115], [4.298, 0.493, 14.361], [8.811, 5.748, 11.775], [5.987, 8.615, 15.293], [4.116, 8.991, 13.9], [7.983, 1.567, 16.697], [5.669, 1.492, 12.931], [8.769, 2.553, 14.928], [4.059, 7.039, 13.489], [4.272, 2.139, 16.036], [5.047, 2.785, 17.978], [10.434, 8.226, 15.475], [8.614, 8.937, 14.552], [1.701, 0.038, 18.804], [0.856, 6.36, 14.88]]}, "structure_after_r2SCAN": {"cell_angstrom": [10.5, 10.5, 29.0], "elements": "Si O O Si O O Si O O O O O O O O O O O Si Si O Si O O O O Si Si O O Si O O Si Si O Si O Si Si O O O O Si Si O O O O O O O Si Si O O O Si Si Si O O Si O O O Si O O O Si O Hf Hf O Hf O O O Hf O O Hf O O O O O O Hf Hf Hf O O O O Hf O Hf Hf O O Hf Hf O O Hf O Hf Hf O Hf O Hf O Hf O O O O O Hf O O Hf O O O Hf O O O O O O O O O O O Hf O Hf Lu O O O Pa O O O O Pa O O O Pa O Lu Lu O Lu O Pa O O O", "tags": "110110010111001001101111011001000100010100000111100100100011011010001010111222122112212221121211222211121221122221121111221122121121211221221112111111111111111111111111", "positions_angstrom": [[1.102, 7.556, 11.744], [3.285, 7.06, 9.41], [6.627, 9.704, 5.236], [2.741, 2.445, 12.016], [8.681, 4.419, 13.86], [6.718, 4.893, 7.43], [4.509, 2.993, 8.143], [5.877, 2.958, 9.026], [7.6, 8.615, 7.527], [2.778, 3.836, 12.966], [7.758, 3.077, 11.783], [9.837, 2.109, 10.11], [5.556, 5.339, 5.092], [1.045, 4.351, 5.753], [4.148, 9.608, 9.644], [8.348, 3.036, 8.093], [1.243, 9.675, 5.367], [8.912, 6.81, 8.981], [9.305, 5.129, 17.059], [0.204, 8.68, 6.143], [2.605, 8.338, 11.635], [9.064, 2.049, 11.547], [6.117, 9.528, 12.468], [1.681, 9.579, 9.719], [4.457, 6.346, 7.212], [9.27, 9.337, 9.678], [2.967, 8.555, 10.03], [7.862, 9.688, 6.312], [9.864, 2.401, 6.056], [6.387, 5.188, 12.515], [4.021, 10.445, 8.252], [7.293, 3.114, 5.644], [2.915, 6.08, 5.119], [0.519, 3.165, 9.679], [3.371, 5.82, 8.275], [4.822, 3.277, 6.563], [7.117, 3.914, 8.673], [10.101, 2.653, 12.629], [1.555, 5.878, 6.009], [9.058, 5.585, 10.037], [3.652, 4.265, 8.692], [3.831, 10.454, 5.132], [1.917, 5.953, 7.59], [3.85, 1.557, 8.342], [6.113, 4.17, 6.091], [1.541, 0.642, 14.393], [7.163, 8.207, 10.346], [10.365, 4.662, 9.818], [8.332, 0.654, 11.843], [1.891, 1.73, 5.985], [5.171, 9.845, 7.271], [2.005, 9.58, 14.705], [8.015, 0.734, 6.801], [0.844, 2.901, 6.489], [7.855, 4.605, 12.485], [9.223, 9.119, 5.634], [2.683, 10.059, 7.417], [0.941, 3.118, 8.103], [0.289, 8.868, 9.33], [8.085, 8.248, 9.07], [2.395, 0.167, 5.93], [2.014, 1.287, 12.956], [5.343, 5.604, 15.248], [8.362, 2.306, 6.622], [4.178, 1.976, 11.528], [4.749, 7.971, 5.213], [0.517, 7.113, 5.751], [4.431, 6.442, 5.598], [1.738, 2.924, 10.74], [0.293, 8.938, 7.75], [1.416, 5.995, 11.942], [5.069, 9.499, 5.672], [4.291, 8.266, 18.064], [5.994, 1.813, 19.231], [4.755, 4.868, 13.59], [3.922, 8.847, 21.611], [5.04, 7.098, 21.9], [6.405, 0.095, 23.372], [0.028, 8.253, 12.704], [3.921, 5.352, 21.611], [5.037, 0.097, 21.897], [0.498, 3.456, 14.96], [7.138, 0.99, 14.543], [7.703, 8.841, 23.0], [3.922, 1.849, 21.609], [10.658, 7.204, 19.624], [9.173, 5.344, 21.612], [6.449, 1.841, 21.414], [8.847, 0.091, 23.422], [5.822, 7.021, 19.864], [5.409, 7.165, 16.434], [2.455, 8.845, 23.004], [0.927, 5.345, 19.293], [3.598, 3.599, 23.424], [2.378, 1.412, 15.647], [10.636, 3.466, 19.78], [8.847, 3.59, 23.421], [5.037, 3.6, 21.897], [8.852, 7.093, 23.428], [7.7, 1.84, 22.998], [0.328, 8.972, 18.583], [9.242, 6.402, 16.064], [9.532, 9.116, 17.075], [2.452, 1.847, 22.999], [4.16, 4.206, 17.991], [1.156, 3.598, 23.373], [9.174, 8.841, 21.611], [5.869, 8.863, 19.163], [5.725, 5.494, 17.782], [10.291, 7.093, 21.903], [10.287, 3.592, 21.898], [1.203, 8.836, 21.42], [7.702, 5.342, 23.0], [10.209, 0.292, 19.622], [3.168, 9.427, 16.845], [3.604, 7.1, 23.43], [1.448, 1.524, 19.334], [5.366, 2.975, 13.92], [5.184, 3.747, 19.786], [4.985, 0.12, 19.792], [6.451, 8.839, 21.416], [6.41, 7.093, 23.374], [1.566, 3.143, 16.579], [6.868, 8.348, 17.522], [6.406, 3.596, 23.372], [2.452, 5.348, 23.003], [0.451, 4.858, 17.357], [1.199, 1.841, 21.416], [3.755, 7.928, 15.595], [8.939, 1.901, 18.354], [6.45, 5.343, 21.415], [4.927, -0.072, 16.587], [1.2, 5.341, 21.418], [10.889, 1.894, 17.669], [7.618, 3.168, 19.215], [3.598, 0.099, 23.422], [9.172, 1.84, 21.608], [2.704, 2.73, 18.442], [1.161, 7.092, 23.379], [1.156, 0.097, 23.373], [7.42, 0.5, 18.747], [6.877, 5.19, 19.363], [1.377, 8.186, 17.042], [10.288, 0.092, 21.898], [8.165, 9.066, 12.09], [7.642, 4.804, 9.86], [8.804, 3.615, 16.725], [2.765, 5.413, 18.781], [0.547, 4.644, 13.252], [0.514, 7.507, 10.208], [3.375, 3.864, 16.142], [8.638, 5.585, 18.496], [10.468, 0.726, 14.642], [7.386, 9.933, 15.982], [4.443, 0.29, 13.928], [8.953, 5.663, 11.701], [6.188, 8.389, 15.01], [4.393, 8.771, 13.527], [8.552, 1.107, 16.595], [5.939, 1.283, 12.609], [8.991, 2.33, 14.845], [4.299, 6.851, 13.036], [4.58, 1.869, 15.553], [5.332, 2.507, 17.492], [10.471, 8.069, 15.256], [8.684, 8.905, 14.458], [2.041, -0.262, 18.5], [0.883, 6.284, 14.504]]}, "run_times": ["melt and quench of 2 cells with the learned potential PET-MAD, 64 runs (168 atoms): 2,762 to 5,632 s each on 4 vCPUs (AMD EPYC, Intel Xeon).", "r²SCAN relaxation, 128 runs (168 atoms): 359 to 2,607 s each on 16 vCPUs (AMD EPYC, Intel Xeon).", "HSE06 single point, 4 runs (168 atoms): 468 to 1,078 s each on 16 vCPUs (AMD EPYC, Intel Xeon)."]}